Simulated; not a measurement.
{"material": "amorphous LiTaO₃", "nominal_atomic_percent": {"Li": 20.0, "O": 60.0, "Ta": 20.0}, "how_its_cells_were_made": "The learned potential PET-MAD-S 1.6 cooled 6 melts of about 100 atoms (starting temperature 4300 to 4500 K) at 120 K/ps, with its pressure corrected to DFT's, to 45% of their starting temperature, and then to 300 K in a few ps. VASP, in r²SCAN+rVV10 without spin, then relaxed each glass's atoms and volume at 0 K. Springs kept the hot anions from pairing. So fast a quench leaves more disorder than a real glass has, and the composition may really crystallise or unmix.", "cell": "Number 2 of 6. One cell's values scatter about the glass's.", "atoms_in_the_cell": {"Li": 20, "O": 60, "Ta": 20}, "structure": {"method": "A learned potential's quench, last relaxed in r²SCAN+rVV10 by our DFT code.", "cubic_cell_side_angstrom": 10.719, "positions_angstrom": {"Li": [[9.71, 6.34, 2.76], [3.16, 5.67, 2.08], [1.36, 8.96, 6.49], [4.29, 8.4, 1.01], [7.66, 1.41, 9.22], [5.28, 4.59, 1.05], [4.21, 0.1, 2.5], [3.55, 2.55, 0.77], [4.84, 5.22, 5.65], [2.35, 0.12, 4.7], [10.58, 2.71, 3.74], [9.8, 10.4, 9.01], [4.98, 7.88, 3.73], [10.05, 7.71, 7.67], [9.64, 1.72, 6.58], [3.5, 0.86, 6.73], [9.1, 5.33, 9.52], [9.68, 4.71, 4.78], [1.69, 1.82, 9.07], [1.4, 6.44, 9.76]], "O": [[6.69, 6.83, 10.24], [0.91, 9.3, 4.6], [0.72, 4.43, 5.31], [6.92, 5.65, 5.69], [6.55, 10.7, 10.05], [7.14, 4.76, 1.41], [8.07, 8.02, 7.01], [6.22, 3.07, 5.31], [7.93, 1.77, 0.56], [10.12, 6.9, 9.5], [9.06, 9.56, 10.68], [5.13, 4.44, 9.87], [6.96, 2.8, 8.19], [0.4, 9.4, 8.13], [9.68, 4.05, 0.12], [3.38, 9.81, 5.89], [2.14, 1.93, 5.24], [9.79, 4.37, 2.63], [0.65, 10.26, 2.4], [8.93, 3.45, 6.04], [0.44, 2.39, 7.59], [1.95, 6.66, 3.68], [0.96, 0.27, 10.27], [5.27, 4.5, 7.35], [4.89, 6.55, 1.64], [6.94, 0.37, 5.31], [4.46, 1.5, 4.05], [3.13, 2.81, 7.82], [6.52, 8.85, 1.3], [9.33, 6.52, 4.58], [1.62, 2.77, 0.22], [1.3, 8.31, 10.65], [10.33, 2.04, 1.79], [2.75, 1.27, 2.12], [0.09, 7.81, 2.13], [2.9, 0.25, 8.48], [7.75, 2.57, 3.16], [8.72, 6.96, 1.22], [5.67, 9.58, 7.79], [10.04, 1.07, 4.74], [3.34, 8.97, 2.64], [7.73, 5.3, 8.16], [5.1, 7.08, 7.94], [8.71, 10.42, 2.49], [1.49, 3.51, 2.88], [3.84, 9.56, 10.33], [0.72, 7.21, 6.33], [5.13, 1.23, 7.65], [4.12, 3.74, 2.21], [8.4, 0.14, 7.73], [2.16, 5.08, 7.28], [2.85, 8.28, 8.0], [8.66, 9.23, 4.99], [6.91, 7.22, 3.4], [6.14, 0.57, 2.32], [4.58, 1.82, 10.08], [3.35, 4.29, 4.9], [1.52, 5.56, 0.78], [5.96, 8.48, 5.5], [3.7, 6.92, 5.59]], "Ta": [[1.93, 9.44, 9.19], [8.4, 3.4, 1.55], [1.86, 6.02, 5.66], [4.33, 8.39, 6.63], [10.03, 8.0, 0.28], [1.62, 8.4, 3.06], [0.59, 4.07, 1.2], [1.68, 3.24, 6.58], [7.77, 7.22, 5.13], [9.9, 10.2, 3.94], [3.18, 2.97, 3.6], [7.33, 9.77, 6.73], [6.74, 6.95, 1.48], [7.41, 10.6, 1.09], [4.8, 0.05, 9.25], [1.08, 1.03, 1.24], [7.32, 3.94, 6.68], [6.03, 5.82, 8.84], [4.91, 2.95, 8.46], [6.37, 1.62, 4.1]]}}, "density": {"method": "The volume that VASP's r²SCAN+rVV10 gave after the learned potential's quench.", "known_error": "It was 4% from the measured density (root mean square) in 45 oxide glasses and dense films.", "g_per_cm3": 6.36}, "thermal_conductivity": {"method": "Calculated by the harmonic theory of Allen and Feldman, in r²SCAN+rVV10 without spin, by our plane-wave PAW DFT code. That relaxed the cell's atoms again at its volume, to 0.003 eV/Å, and found its force constants by perturbation theory, at 500 eV and Γ. They were interpolated to 4×4×4 wavevectors, with the long-ranged forces of the Born charges. A mode's diffusivity sums its couplings to the others by the heat flux, and we gave that sum's delta function a Gaussian's standard deviation of 1.2 meV, which is four spacings of the lower half of the modes. The modes have Bose–Einstein statistics, and the structure is frozen at every temperature. Anharmonicity, the long free paths of sound waves, any electrons' heat and a film's interfaces are left out.", "known_error": "It usually reads low, and it failed its check on films. For about 55 bulk oxide glasses at room temperature, it gave a median 0.8 of the measured value, and 0.65 to 1.1 for eight in ten. About a quarter of those were measured as diffusivities, which we multiplied by our own heat capacities. For 19 oxide and nitride films the median was 0.8 too, but that range was 0.5 to 1.6, and it predicted the changes between one laboratory's films no better than assuming none. In–Zn and In–Ga–Zn oxides read 0.45 to 0.75, and no oxide of Hf or Zr could be checked. Other temperatures are nearly unchecked, and the cold values can be much lower still, as Si₃N₄'s was at 100 K.", "at_300_k_w_per_m_k": 0.732, "along_x_y_and_z_at_300_k_w_per_m_k": [0.713, 0.777, 0.708], "by_temperature_w_per_m_k": {"100 K": 0.342, "150 K": 0.489, "200 K": 0.597, "250 K": 0.676, "300 K": 0.732, "400 K": 0.805, "500 K": 0.847, "600 K": 0.872}}, "dielectric_response": {"method": "Perturbation theory in r²SCAN+rVV10 by our DFT code, on a shifted 2×2×2 mesh, with the ions' part from the harmonic modes at Γ. One soft mode can dominate that part in a cell.", "known_error": "These weren't themselves checked against measurements. In 356 oxide cells both constants were a median 2% above those of a method in VASP, whose static constant erred by about 25% against measured oxides. That one was 1.6 to 1.8 times too high for five of nine films with much La or Zr, and only 0.4 to 0.6 of the four highest measured constants, those of Nb₂O₅, SrTa₂O₆, LaLuO₃ and a bismuth borate.", "electronic_dielectric_constant": 3.71, "static_dielectric_constant": 16.9, "mean_born_charges_e": {"Li": 1.15, "O": -2.25, "Ta": 5.59}}, "run_times": ["r²SCAN+rVV10 relaxation, perturbation theory with a field and Allen–Feldman sums in our DFT code (100 atoms): 606 s on 16 vCPUs (AMD EPYC)."]}